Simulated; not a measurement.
{"formula": "BeCdSi2As4", "space_group": "I-4", "property": "surface energy and band edges", "of": {"face": "(1 1 0)", "terminations": ["As, with BeSi at 0.14 Å beneath it as cut", "CdSiAs2, with As at 1.84 Å beneath it as cut"]}, "method": {"name": "r²SCAN on a slab, with HSE06 for the band edges that are marked so", "program": "dft", "known_error": "In our tests on ten faces, ionisation energies were on average 0.4 eV off in HSE06 and 0.8 in r²SCAN, and up to 1.1 and 1.7 too low (MgO), and seven faces' affinities 0.3 and 0.4 eV off on average, and up to 0.9 and 1.2; the surface energy is untested."}, "notes": ["The band edges are the crystal's own, and leave out the face's states in the gap, which either side may hold.", "The cut breaks 4.6 Si–As (2.36 to 2.39 Å), 2.3 Be–As (2.31 Å) and 2.3 Cd–As (2.58 Å) bonds per nm², for the two new faces together.", "The slab's two sides differ, so its energy and stress are their means, and any pair of numbers is in the order of the terminations.", "The slab is bare and stoichiometric. A learned potential (PET-OMat) chose its cut and starting positions, from which r²SCAN relaxed it, with its middle held. A reconstruction may have been missed.", "The remaining notes are on the crystal's structure and ground state.", "The gap in r²SCAN is typically 20 to 30% too narrow, by our tests."], "structure": {"cell": {"a": 5.594, "c": 10.926}, "sites": [["Be", "2a", 0, 0, 0], ["Cd", "2c", 0, 0.5, 0.25], ["Si", "2b", 0, 0, 0.5], ["Si", "2d", 0, 0.5, 0.75], ["As", "8g", 0.2263, 0.262, 0.8851]], "relaxed_in": "r²SCAN", "starting_structure": "a calculated one from the Open Quantum Materials Database", "slab": {"atoms": 40, "thickness_A": 19.8, "surface_cell": {"a": 6.74, "b": 6.74, "gamma": 108.2}}}, "values": {"mean_surface_energy_J_per_m2": 0.74, "ionisation_energy_eV": [5.4, 5.15], "electron_affinity_eV": [3.97, 3.71], "ionisation_energy_hse06_eV": [5.59, 5.33], "electron_affinity_hse06_eV": [3.79, 3.53], "empty_surface_states_below_conduction_bottom_eV": 0.78, "mean_tensile_surface_stress_averaged_over_directions_N_per_m": 0.9, "outer_atoms_move_out_from_slab_middle_A": [{"As": 0.43}, {"As": {"least": 0.0, "greatest": 0.23}, "Si": -0.51, "Cd": -0.33}]}, "ground_state": {"method": "r²SCAN", "program": "dft", "energy_above_hull_meV_per_atom": 44, "magnetic_order": "none"}, "run_times": {"this_property": ["The learned potential PET-OMat, first guess at the structure, which DFT may not use (8 atoms): 10 s on 4 vCPUs (Intel Xeon).", "The learned potential PET-OMat, screening and relaxations of candidate slabs, 3 runs (at most 128 atoms): from 58 s (1 face) to 3.8 min (14 faces) on 16 vCPUs, summing to 5.8 min.", "r²SCAN relaxation in a fixed cell (32 atoms, 6 k-points, cell with vacuum, 5 steps): 99 s on 4 vCPUs (Intel Xeon Platinum 8259CL).", "r²SCAN relaxation in a fixed cell, 6 runs (cell with vacuum): from 20 s (24 atoms, 9 k-points, 5 steps) to 2.4 min (40 atoms, 42 k-points, 7 steps) on 16 vCPUs (AMD EPYC), summing to 5.5 min.", "r²SCAN single point, 7 runs: from 9 s (8 atoms, 72 k-points) to 57 s (32 atoms, 8 k-points, cell with vacuum) on 4 vCPUs, summing to 3.0 min.", "r²SCAN single point, 14 runs: from 11 s (24 atoms, 12 k-points, cell with vacuum) to 3.3 min (40 atoms, 81 k-points, cell with vacuum) on 16 vCPUs, summing to 14 min.", "r²SCAN single point with band energies, 2 runs (cell with vacuum): 66 s (48 atoms, 8 k-points, bands at 18 k-points) and 78 s (40 atoms, 25 k-points, bands at 20 k-points) on 16 vCPUs (AMD EPYC).", "r²SCAN single point with band energies, 2 runs (8 atoms, bands at 1 k-point): 7 s (4×4×4 k-mesh) and 9 s (5×5×5 k-mesh) on 4 vCPUs (AMD EPYC).", "HSE06 single point with band energies (8 atoms, 5×5×5 k-mesh, bands at 3 k-points): 26 s on 16 vCPUs (AMD EPYC).", "HSE06 single point, 3 runs (cell with vacuum): from 49 s (24 atoms, 9 k-points) to 99 s (32 atoms, 6 k-points) on 16 vCPUs (AMD EPYC), summing to 3.8 min.", "Together these used 8.7 vCPU-hours.", "These runs were for 4 cuts of its faces together."]}}